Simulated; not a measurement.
{"formula": "YbTc2O8", "space_group": "P-3m1", "property": "magnetic ground state among collinear orders", "method": {"name": "r²SCAN+rVV10", "program": "dft", "known_error": "On compounds of Ce, Yb and the actinides in our tests, it told rightly whether a magnet has a net moment or is an antiferromagnet in 29 of 41, and gave moments to 30 of 43 that have no magnetic order. Its competing phases and elements may have used any of our builds. Put on one zero, their energies agreed within 0.13 meV per atom in nine of ten, but about one magnetic run in fifty ended in another state."}, "notes": ["The moments are spins alone, and a site's is that within a sphere whose radius is about 0.4 of its atom's shortest bond.", "The values with spin–orbit coupling rest on a further run, with no atom moved and the spins started along c. All the others leave it out.", "The polarisation is averaged over about 0.1 eV, and is negative since it favours the spin of the negative moments.", "r²SCAN binds trivalent Yb too weakly, by about 0.6 eV for each Yb atom beyond its usual error, and divalent YbCl₂ by 0.4, in our tests against measurement. It also puts Yb's filled 4f levels too high, which narrows the gap of a compound of divalent Yb or closes it.", "r²SCAN+rVV10 can give a metal moments that are too large, or that the real one lacks, and can choose the wrong order."], "caution": "Some of these results are doubtful; see the notes after them.", "values": {"magnetic_order": "ferrimagnetic", "kind_of_order_is_decided_in_this_method": false, "net_moment_μB_per_formula_unit": 0.01, "magnetisation_T": 0.001, "site_moments_μB": {"Yb": 0.4, "Tc": -0.08}, "spin_polarisation_at_fermi_level_percent": -80, "with_spin_orbit": {"sizes_of_spin_moments_μB": {"Yb": 0.27}}, "without_it_on_the_same_k_points": {"sizes_of_spin_moments_μB": {"Yb": 0.39}}, "list_of_orders": [{"order": "parallel spins on Yb", "energy_meV_per_magnetic_atom": 0}, {"order": "spins opposed in all of the Yb–Yb pairs at 4.96 Å and none at 6.16 Å", "energy_meV_per_magnetic_atom": 0.2}, {"order": "spins opposed in all of the Yb–Yb pairs at 4.96 Å and 2/3 at 6.16 Å", "energy_meV_per_magnetic_atom": 7.0}, {"order": "spins opposed in half of the Yb–Yb pairs at 4.96 Å and 2/3 at 6.16 Å", "energy_meV_per_magnetic_atom": 8.1}]}, "structure": {"cell": {"a": 6.162, "c": 4.964}, "sites": [["Yb", "1a", 0, 0, 0], ["Tc", "2d", "1/3", "2/3", 0.3467], ["O", "2d", "1/3", "2/3", 0.6878], ["O", "6i", 0.1786, 0.8214, 0.2407]], "relaxed_in": "r²SCAN+rVV10", "starting_structure": "a calculated one from the Open Quantum Materials Database"}, "ground_state": {"method": "r²SCAN+rVV10", "program": "dft", "energy_above_hull_meV_per_atom": 0}, "notes_on_the_results": {"notes": ["By their coarse meshes of k-points, the list's energies can be several meV off.", "The crystal's relaxation began in space group P-3 with 11 atoms in the primitive cell, and ended within 0.03 Å of the higher symmetry of space group P-3m1.", "The magnetic order is undecided, since the lowest states are too close to rank with confidence. The values are for one of them. The sites' moments are largely cancelled by an opposed spin that is spread over the other atoms and between them.", "This is the lowest state found from 19 collinear starts. The list's distances and energies, per Yb, are from rougher runs with fewer k-points, on the structure relaxed from parallel spins. With the two compared states relaxed and with the full k-points, the best other state whose large spins aren't parallel lies 1.6 meV per Yb higher. The list leaves out further states, from +9.1 up.", "The spin of the positive moments has a gap of 0.79 eV, with the Fermi level within 0.05 eV of its upper edge.", "With an open 4f shell on Yb, the crystal may really have a gap: in our tests r²SCAN left none in NaYbS₂, to which HSE06 gave 2.2 eV.", "Spin–orbit coupling takes the ground state's density of states at the Fermi level from 0.36 to 0.54 per eV per atom. So large a change may come from a sharp peak, and is then unreliable."]}}